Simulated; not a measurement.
{"formula": "YScCu2Si2", "space_group": "P-3m1", "property": "electric field gradients and quadrupole couplings", "method": {"name": "r²SCAN", "program": "dft", "known_error": "In our tests on 74 crystals, 83 quadrupole couplings of various elements lay typically 10% from the measured ones, and within 25% four times in five, though small ones can be far off."}, "notes": ["The gradients are for atoms at rest. Vzz is the tensor's principal value of largest size. A coupling is the size of eQVzz/h, for the isotope's tabulated quadrupole moment Q (Stone, IAEA, INDC(NDS)-0833, 2021)."], "caution": "Some of these results are doubtful; see the notes after them.", "values": {"sites": {"Y": {"Vzz_1e21_V_per_m2": -1.8, "asymmetry": 0.0}, "Sc": {"Vzz_1e21_V_per_m2": -0.51, "asymmetry": 0.0, "isotope": "45Sc", "quadrupole_coupling_size_MHz": 2.73, "highest_NQR_line_MHz": 0.585}, "Cu": {"Vzz_1e21_V_per_m2": 5.73, "asymmetry": 0.0, "Vzz_axis": "along c", "isotope": "63Cu", "quadrupole_coupling_size_MHz": 30.5, "highest_NQR_line_MHz": 15.3}, "Si": {"Vzz_1e21_V_per_m2": 1.26, "asymmetry": 0.0}}}, "structure": {"cell": {"a": 4.076, "c": 7.153}, "sites": [["Y", "1a", 0, 0, 0], ["Sc", "1b", 0, 0, 0.5], ["Cu", "2d", "1/3", "2/3", 0.2816], ["Si", "2d", "1/3", "2/3", 0.7326]], "relaxed_in": "r²SCAN", "starting_structure": "a calculated one from the Alexandria database"}, "ground_state": {"method": "r²SCAN", "program": "dft", "energy_above_hull_meV_per_atom": 14, "magnetic_order": "none"}, "notes_on_the_results": {"notes": ["By Löwdin's projections, Cu's d orbitals hold 9.69 electrons, and dxy + dx²−y² − (dxz + dyz)/2 − dz² is −0.07, with z along the axis of Vzz. These counts move charge from anions to cations, so they compare only between sites with like neighbours, and to about 0.03 electron. A positive imbalance makes Vzz more positive, but uneven p orbitals, which aren't counted, often outweigh it.", "At Y, Sc and Si, a coarser mesh of k-points may change the gradient by up to a quarter, or by 0.04 × 10²¹ V/m² where it is small."]}, "run_times": {"this_property": ["r²SCAN single point with electric field gradients (6 atoms, 4,356 k-points): 13 s on 16 vCPUs (AMD EPYC).", "r²SCAN single point with electric field gradients (6 atoms, 2,187 k-points): 22 s on 4 vCPUs (AMD EPYC).", "r²SCAN single point (6 atoms, 1,029 k-points): 16 s on 4 vCPUs (AMD EPYC).", "Together these used 6.0 vCPU-minutes."]}}